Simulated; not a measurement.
{"formula": "Rb2(C6HO4Cl2)2(C6H2O4Cl2)·6H2O", "space_group": "P-1", "property": "point defect", "of": {"defect": "N on O's site", "site": ["O", "2i", 0.1125, 0.3716, 0.5447]}, "method": {"name": "r²SCAN+rVV10 supercell at one k-point, searched from several starting structures in PBEsol, corrected for its size, and set against HSE06's band edges", "program": "VASP 6.6.1, with our DFT code for the band edges and the permittivity, and pydefect 0.10.1 for the correction", "known_error": "Twenty-four acceptors' levels were 0.26 eV from measured ones on average, and mostly too deep; formation energies were 0.5 eV off for Schottky and Frenkel pairs, nearly all in halides, and a like calculation of neutral oxygen vacancies was 0.8 eV off."}, "notes": ["Only the nearest neighbours are listed, so longer bonds may be left out.", "The remaining notes are on the crystal's structure and ground state.", "The gap in r²SCAN+rVV10 is typically 20 to 30% too narrow, by our tests."], "caution": "Some of these results are doubtful; see the notes after them.", "values": {"host_band_gap_eV": 2.03, "stable_charges": [0, -1], "further_charges_may_be_stable": true, "transition_levels": [{"charges": "0/-1", "above_valence_band_eV": null, "below_conduction_band_eV": null}], "formation_energy_with_fermi_level_at_valence_band_top_eV": {"0": null, "-1": 2.38}, "formation_energy_with_fermi_level_in_mid_gap_eV": 1.36, "growth_for_these_energies": {"chemical_potentials_from_elements_at_0_K_eV": {"N": -1.03, "O": -2.08}, "in_equilibrium_with": ["the phases into which the crystal would decompose, in its place", "elemental C", "N₂ gas at 1000 K and 1 bar", "solid CO₂ from the Materials Project", "solid (H₃O)Cl from the Materials Project", "solid (H₃O)Cl·2H₂O from the Materials Project"]}}, "structure": {"cell": {"a": 9.085, "b": 9.1, "c": 9.418, "alpha": 93.26, "beta": 97.67, "gamma": 117.9}, "sites": [["Rb", "2i", 0.1701, 0.2611, 0.0512], ["H", "2i", -0.0067, 0.3363, 0.5475], ["H", "2i", 0.0455, 0.9397, 0.7001], ["H", "2i", 0.0871, 0.2219, 0.4119], ["H", "2i", 0.162, 0.4857, 0.5195], ["H", "2i", 0.144, 0.0445, 0.3989], ["H", "2i", 0.2314, 0.4001, 0.7164], ["H", "2i", 0.3674, 0.5553, 0.8281], ["H", "2i", 0.433, 0.3697, 0.804], ["C", "2i", 0.3122, 0.7909, 0.1621], ["C", "2i", 0.312, 0.9444, 0.1365], ["C", "2i", 0.3334, 0.9862, 0.4679], ["C", "2i", 0.3564, 0.8362, 0.4933], ["C", "2i", 0.3688, 0.9141, 0.8174], ["C", "2i", 0.3713, 0.0689, 0.804], ["C", "2i", 0.4578, 0.7773, 0.1804], ["C", "2i", 0.4743, 0.1406, 0.4757], ["C", "2i", 0.4843, 0.1021, 0.1468], ["O", "2i", 0.0765, 0.1343, 0.3374], ["O", "2i", 0.1125, 0.3716, 0.5447], ["O", "2i", 0.1769, 0.952, 0.4414], ["O", "2i", 0.1826, 0.9565, 0.1061], ["O", "2i", 0.2282, 0.6986, 0.4847], ["O", "2i", 0.2446, 0.0901, 0.7807], ["O", "2i", 0.3087, 0.432, 0.8102], ["O", "2i", 0.4521, 0.6328, 0.1877], ["O", "2i", 0.4818, 0.2336, 0.1216], ["Cl", "2i", 0.1192, 0.6162, 0.1529], ["Cl", "2i", 0.1755, 0.7351, 0.7981], ["Cl", "2i", 0.4555, 0.3169, 0.4522]], "relaxed_in": "r²SCAN+rVV10", "starting_structure": "a measured one from the Crystallography Open Database"}, "ground_state": {"method": "r²SCAN+rVV10", "program": "our DFT code", "energy_above_hull_meV_per_atom": 216, "magnetic_order": "none"}, "notes_on_the_results": {"notes": ["Charges from +1 to −1 were calculated, in a supercell of 120 atoms whose images lie 9.4 Å apart. There, at one mean-value k-point, away from Γ, VASP relaxed ten defect structures with PBEsol, and then, with r²SCAN+rVV10, the best at each charge that the defect held. A relaxation stops, often at its first step in the second functional, once it is predicted to gain under 4 meV more in the first or 8 meV in the second, and that gain is counted. One that runs out of steps may have up to 50 meV left. The size correction (after Kumagai and Oba) uses a static permittivity of 5.1 to 8.7 by axis. Of two sites it is on the one that is lowest at a charge of −1, by 0.65 eV in PBEsol. Its other charges were started only there, and on another site its levels may differ. Of the nine sites that O has, only three were calculated.", "Aligned by the mean electrostatic potential, HSE06's valence-band top lies 0.35 eV below r²SCAN+rVV10's, and its conduction-band bottom 0.27 eV above r²SCAN+rVV10's, whose gap is 1.41 eV with the supercell's settings. Unless it is said below, a deep level stays put while those edges move, so its depth changes by that edge's shift.", "The level (0/−1) isn't settled: at a charge of 0, the search for a trapped hole found only one that has at most a quarter of its orbital on any one atom, and whose depth this method can't give. Such a carrier can still be a small polaron that one atom shares with its neighbours. By r²SCAN or r²SCAN+rVV10, with the self-interaction taken out, most that we examined had over two thirds of their orbital on seven atoms. It isn't known whether the defect can turn positive.", "At a charge of −1, it has 4 H at 1.04 Å, where O had 2 H at 0.98 Å, and 3 H atoms have moved 0.6 to 0.7 Å off their sites.", "By these energies the crystal can't form from Cl₂, H₂ and O₂ at 1000 K and 1 bar (−1.20 eV for Cl, −0.71 eV for H and −1.10 eV for O), so, of the growths that its competing phases allow, the one that needs the least of those gases is taken, whether or not it is the best. These energies put the crystal 216 meV per atom above its competing phases of other formulas, so it is taken as level with them, which narrows the chemical potentials' range or fixes them.", "It didn't settle on every site, so a lower one may have been missed.", "These further numbers aren't settled. At a charge of 0 the search for a trapped hole found one that is bound by 1.15 eV, but only 22% of it lies on its leading atom. The distortion that traps the hole costs 0.41 eV, so that its light would peak at 0.47 eV.", "These numbers aren't settled, and are only for information. With the Fermi level at the valence-band top, the formation energy came out at 2.13 eV or less at a charge of 0. A bound isn't a run's energy, but that of the next charge with a weakly bound carrier added.", "No growth is in equilibrium with so unstable a crystal. Its own atoms' chemical potentials are on average 0.22 eV higher than those that are used, and one element's may be many times that, which would shift the formation energies, but not the levels.", "The remaining notes are on the crystal's structure and ground state.", "Its volume ends 7% smaller than in the measured structure from which it began.", "The crystal's strongest bonds, judged by their lengths, formed layers before its relaxation, and now form a three-dimensional network."]}, "run_times": {"this_property": ["Our DFT code, r²SCAN single point, 2 runs (60 atoms): 12 s (18 k-points) and 28 s (60 k-points) on 16 vCPUs (AMD EPYC).", "Our DFT code, r²SCAN single point with band energies, 3 runs (60 atoms): from 18 s (18 k-points, bands at 22 k-points) to 38 s (18 k-points, bands at 96 k-points) on 16 vCPUs, summing to 77 s.", "Our DFT code, HSE06 single point with band energies (60 atoms, 18 k-points, bands at 1 k-point): 6.0 min on 32 vCPUs (AMD EPYC).", "Our DFT code, r²SCAN DFPT Γ-point phonons, permittivity and Born charges with their ground state (60 atoms, 48 k-points, further k-points of its own for the field's response): 13 min on 16 vCPUs (AMD EPYC).", "pydefect, finite-size charge corrections, 32 runs: 2 to 13 s each on 4 vCPUs (AMD EPYC), summing to 4.2 min.", "Its runs, timed or not, include those on the perfect crystal, and any on an element, but not those behind its hull of competing phases."]}}